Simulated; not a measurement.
{"formula": "NiTi(PO4)2", "space_group": "P2_1/m", "property": "magnetic ground state among collinear orders", "method": {"name": "r²SCAN+U (U = 2.4 eV on Ni and 1.4 eV on Ti)", "program": "dft", "known_error": "On oxides and halides with a U in our tests, it told rightly whether a magnet has a net moment or is an antiferromagnet in 158 of 184, missed measured ordered moments by 0.3 μB on average, and gave an order to 10 of 11 that really have none. Its competing phases and elements may have used any of our builds. Put on one zero, their energies agreed within 0.13 meV per atom in nine of ten, but about one magnetic run in fifty ended in another state."}, "notes": ["The moments are spins alone, and a site's is that within a sphere whose radius is about 0.4 of its atom's shortest bond.", "In our tests on oxides of divalent Mn or Ni, the gap in r²SCAN with a U was mostly too narrow, by up to 1.8 eV."], "caution": "Some of these results are doubtful; see the notes after them.", "values": {"magnetic_order": "antiferromagnetic", "kind_of_order_is_decided_in_this_method": true, "net_moment_μB_per_formula_unit": 0.0, "site_moments_μB": {"Ni": [1.71, -1.71]}, "list_of_orders": [{"order": "the ground state's order (spins opposed in all of the Ni–Ni pairs at 4.81 Å, half at 5.35 Å and half at 6.10 Å)", "energy_meV_per_magnetic_atom": -3.7}, {"order": "spins opposed in none of the Ni–Ni pairs at 4.81 Å, half at 5.35 Å and half at 6.10 Å", "energy_meV_per_magnetic_atom": -3.7}, {"order": "spins opposed in all of the Ni–Ni pairs at 4.81 Å, all at 5.35 Å and none at 6.10 Å", "energy_meV_per_magnetic_atom": -1.0}, {"order": "spins opposed in none of the Ni–Ni pairs at 4.81 Å, all at 5.35 Å and all at 6.10 Å", "energy_meV_per_magnetic_atom": -0.9}, {"order": "parallel spins", "energy_meV_per_magnetic_atom": 0}]}, "structure": {"cell": {"a": 4.815, "b": 5.795, "c": 9.826, "beta": 91.04}, "sites": [["Ni", "2e", 0.0485, 0.25, 0.2726], ["Ti", "2e", 0.4592, 0.25, 0.7728], ["P", "2e", 0.5763, 0.25, 0.0951], ["P", "2e", 0.8798, 0.25, 0.5924], ["O", "2e", 0.1887, 0.25, 0.6323], ["O", "2e", 0.2674, 0.25, 0.1073], ["O", "2e", 0.6539, 0.25, 0.9435], ["O", "2e", 0.8362, 0.25, 0.4423], ["O", "4f", 0.2709, 0.5482, 0.3319], ["O", "4f", 0.2784, 0.5412, 0.8313]], "relaxed_in": "r²SCAN+U (U = 2.4 eV on Ni and 1.4 eV on Ti)", "starting_structure": "a calculated one from the Materials Project"}, "ground_state": {"method": "r²SCAN+U", "program": "dft", "energy_above_hull_meV_per_atom": 32}, "notes_on_the_results": {"notes": ["By their coarse meshes of k-points, the list's energies can be several meV off.", "Another structure of this formula, one from the Materials Project in space group R3, lies 8 meV per atom below the crystal.", "Spins are opposed in all of the Ni–Ni pairs at 4.81 Å and in half at 5.35 Å. The spins form (110) layers 1.5 to 2.2 Å apart, two up and two down.", "This is the lowest state found from 11 collinear starts. The list's distances and energies, per Ni, are from rougher runs with fewer k-points, on the structure relaxed from parallel spins. With the full k-points, and relaxed only where that promised a gain, this state lies 3.7 meV per Ni below parallel spins. Relaxing this order promised next to no gain, so its structure is the one to which the parallel start relaxed. The list leaves out further states, from −0.9 up."]}}